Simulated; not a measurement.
{"property": "capture of carriers at a defect's level", "host": "wurtzite AlN", "formula": "AlN", "space_group": "P6_3mc", "defect": "Li on a site of Al next to Mg on a site of Al", "symbol": "Li_Al–Mg_Al", "level": "(0/-1)", "method": "Every value is calculated by DFT, and not measured, in our plane-wave PAW DFT code. Each is under its method's name: the screened hybrid HSE06; DD-r²SCAN, which is r²SCAN with a share of 1/ε∞ = 0.236 of unscreened exact exchange; the middle-range hybrid HISS; or plain r²SCAN, whose gap is too narrow. The cell has 160 sites, on r²SCAN's lattice, with one mean-value k-point and smooth cutoffs centred on 480 eV (HSE06 and HISS) and 510 eV (DD-r²SCAN and r²SCAN). Each charge's start came from a search of many sites, shapes and spins in r²SCAN and HSE06, on an earlier build. HSE06 relaxed those starts. To find two states that a downhill path joins, one charge's structure is then given the other charge and relaxed. Each method relaxed both states at those spins, and followed each along the line through the minima, with closed shells kept unpolarised. Lower electronic states were searched for at both minima's structures, and not at the other points. The points take a looser SCF tolerance than the default, which moved a test's energy by under 0.2 meV. Where the carrier leaves its orbital on the defect, the difference of the two curves is extended as a straight line. Levels have Kumagai and Oba's correction (Phys. Rev. B 89, 195205), and count from that method's own band edges. The ions beyond the cell are added, as a second vibration that a point charge displaces, to the relaxation energies, Huang–Rhys factors, light, barriers and cross-sections. Cross-sections follow Alkauskas, Yan and Van de Walle (Phys. Rev. B 90, 075202), on each method's anharmonic curves. All take HSE06's electron–phonon coupling with the bands within 26 meV of the edge, uncorrected for the cell's charge, and a point charge's Sommerfeld factor at HSE06's harmonic mean mass. That analysis is by our own code. There is no spin–orbit coupling, dispersion term, vibrational entropy or narrowing of the gap by vibrations.", "lab_check": {"result": "This kind missed most of the marks that were set before it was compared with measurements. Only its levels passed. The figures are HSE06's, mostly for Si, Ge and GaN, and no gate oxide or silicon nitride was checked.", "levels": "Passed in HSE06 and DD-r²SCAN, and missed in the other two. 55 of 57 were found, and missed by 0.13 eV on average (10% of the gap), and by up to 0.67. DD-r²SCAN's missed by 0.13, HISS's by 0.18 and r²SCAN's by 0.28. Differences within a host missed by 0.14 eV, which is 90% of their mean size, though those over 0.2 eV had the right sign in 93% of pairs. The only three in oxides (Ga₂O₃ and ZnO) were all about 0.4 eV too shallow (34 to 71% of their depth). HSE06's gaps of GaN and AlN are 8% too narrow, and the other hybrids' 5 to 16% too wide. Oxides' gaps may be further off.", "relaxation_energies": "Missed. 20 were too large by 0.17 eV on average (53% of the measured mean), as an offset and not a factor, and the other hybrids' were larger still. In GaN about 0.07 eV of that comes from how the measured ones are defined. Changes within a host were good to 28%, and those over 0.1 eV had the right sign in 96% of pairs. Ten phonon energies were 37% too low, largely as they leave out the ions beyond the cell.", "light": "Missed. All 16 energies were too low, by 0.45 eV on average (17%; DD-r²SCAN's missed by 12% and HISS's by 11%) and by up to 1.3 in ZnO, though changes over 0.2 eV within a host all had the right sign. Ten widths in GaN were within 11% on average, but their order was unreliable.", "cross_sections": "Missed badly. 30 of 44 got a value. The 16 that release under three times their relaxation energy were off by a median factor of 10, and by up to 10⁵. The other 14 were off by a median factor of about 6,000, and by up to 10¹⁰ or more, nearly all too low, as were all 7 at attractive centres.", "barriers": "Missed. The cross-sections' own had a value for only 11, which missed by 0.02 eV on average, or as much as their size. Of the 16 classical barriers on the curves, 8 were under 0.1 eV, and the rest were 0.12 to 2.3 eV. So a high barrier or a small cross-section here doesn't show that the real capture is slow."}, "known_error": "A random sample, of 69 levels of 25 defects, was repeated in HSE06 in a cell about twice as large, at one k-point. In gaps over 2 eV the levels moved by 0.3% of the gap on average, the relaxation energies by 1.5% of their mean and the barriers by 5% of theirs. In narrower gaps those were 1.3%, 7% and 27%, the last mostly in a few cases. Cross-sections typically moved under twofold, but at worst by over 10⁵ (in Ge). By the later, fuller set of those repeats, about one in nine distances between the minima, and one in seven Huang–Rhys factors, moved by 10% or more. Searching 26 crossings in all coordinates changed their barriers by about 20% of their mean, and lowered 5 by over 0.1 eV. In a small cell, VASP's HSE06 repeated 172 sums of the two relaxation energies to 0.3% of their mean in the wider gaps, and to 0.5% in the narrower. In one more it ended in another electronic state, and was 55% higher. A barrier that rests on an extended curve is rough. Searching 61 defects again, with three times the random moves, found a lower state at 7 of their 183 stable charges (4%).", "definitions": "Q is the mass-weighted distance along the straight line from the higher charge's minimum (x = 0) to the lower's (x = 1). A charge's relaxation energy is its energy at the other's structure above its own minimum. Its phonon energy is from the cell's curvature along Q about that minimum, and its Huang–Rhys factor counts the phonons in its relaxation. A barrier on the curves is the least classical energy at which the two states meet, with the carrier at its band's edge. Tunnelling or a crossing off the line can make a real activation energy far lower, and a repulsive centre's field adds to it. Marcus's is (released − λ)²/4λ, for the mean relaxation energy λ, where the two are within twofold. A capture is inverted if it releases more than the final charge's relaxation energy. Light's energies are vertical ones, between the level and that band's edge. They're given where they lie in the gap and both charges keep the carrier on the defect, and don't show that it glows. A width is at half height, for a Gaussian. It takes one vibration along the line for all those in the cell, and so is narrower than they would give wherever soft and stiff ones both take part. A cross-section is for direct capture by many phonons alone, into one final structure, and is the coefficient over √(3kT/m), with the density-of-states mass. It leaves out capture through excited or hydrogen-like states, other vibrations, Auger capture and light, so a real one can be far larger. The carrier is taken to be in its band, though many oxides trap holes by themselves. A host's atom between the sites, with an empty site beside it, has sometimes just swung aside by about 1 Å, with its bonds whole. A small v is a vacancy.", "notes_with_values_in_HSE06_unless_they_name_another_method": ["Some of these results are doubtful; see the notes after them."], "band_gap_eV": {"HSE06": 5.59, "DD-r²SCAN": 6.65, "HISS": 6.62, "r²SCAN": 4.91}, "level_above_valence_band_eV": {"HSE06": 1.01, "DD-r²SCAN": 1.54, "HISS": 1.45, "r²SCAN": 0.57}, "distance_between_the_minima_u½Å": {"HSE06": 1.25, "DD-r²SCAN": 1.3, "HISS": 1.33, "r²SCAN": 1.06}, "longest_move_of_an_atom_Å": {"HSE06": 0.17, "DD-r²SCAN": 0.16, "HISS": 0.17, "r²SCAN": 0.15}, "part_of_each_relaxation_energy_from_ions_beyond_the_cell_eV": 0.2, "states": [{"charge": 0, "net_spin_μB": 3, "structure_in_HSE06": "One Mg lies on a 4-fold site of Al, with 4 N at 1.99 to 2.08 Å. One Li lies on a 4-fold site of Al, with 4 N at 1.97 to 2.12 Å. Those two atoms are 3.01 Å apart.", "relaxation_energy_eV": {"HSE06": 0.69, "DD-r²SCAN": 0.84, "HISS": 0.94, "r²SCAN": 0.45}, "phonon_energy_meV": {"HSE06": 54, "DD-r²SCAN": 57, "HISS": 59, "r²SCAN": 49}, "Huang_Rhys_factor": {"HSE06": 11.0, "DD-r²SCAN": 13.0, "HISS": 14.0, "r²SCAN": 6.9}}, {"charge": -1, "net_spin_μB": 2, "structure_in_HSE06": "One Mg lies on a 4-fold site of Al, with 4 N at 1.99 to 2.07 Å. One Li lies on a 4-fold site of Al, with 4 N at 1.90 to 2.25 Å. Those two atoms are 3.08 Å apart.", "relaxation_energy_eV": {"HSE06": 0.79, "DD-r²SCAN": 0.94, "HISS": 1.02, "r²SCAN": 0.54}, "phonon_energy_meV": {"HSE06": 62, "DD-r²SCAN": 64, "HISS": 65, "r²SCAN": 62}, "Huang_Rhys_factor": {"HSE06": 11.0, "DD-r²SCAN": 13.0, "HISS": 14.0, "r²SCAN": 7.2}}], "electron_capture": {"reaction": "Li_Al–Mg_Al(0) + e⁻ → Li_Al–Mg_Al(-1)", "centre": "neutral", "energy_released_eV": {"HSE06": 4.59, "DD-r²SCAN": 5.11, "HISS": 5.16, "r²SCAN": 4.33}, "barrier_rests_on_an_extended_curve_in": "HSE06, DD-r²SCAN, HISS and r²SCAN", "barrier_on_the_curves_eV": {"HSE06": "over 2.5", "DD-r²SCAN": "over 2.5", "HISS": "over 2.5", "r²SCAN": "over 2.5"}, "Marcus's_barrier_eV": {"HSE06": "over 2.5", "DD-r²SCAN": "over 2.5", "HISS": "over 2.5", "r²SCAN": "over 2.5"}, "emitted_light_eV": {"HSE06": 3.79, "DD-r²SCAN": 4.16, "HISS": 4.14, "r²SCAN": 3.79}, "its_width_at_0_K_eV": {"DD-r²SCAN": 0.59, "HISS": 0.63, "r²SCAN": 0.4}, "absorbed_light_that_frees_the_carrier_eV": {"HSE06": 5.27, "DD-r²SCAN": 5.95, "HISS": 6.11, "r²SCAN": 4.78}, "doubts_on_the_cross_section": "In HSE06 the capture releases over three times its relaxation energy, where one vibration gives far too little, and other routes usually take over.", "direct_multiphonon_cross_section_at_300_K_cm²": {"HSE06": "under 1e-24", "DD-r²SCAN": "under 1e-24", "HISS": "under 1e-24", "r²SCAN": "under 1e-24"}, "in_HSE06": {"coupling_eV_per_u½Å": 0.0044, "coupling_taken_at": "Li_Al–Mg_Al(-1)", "Sommerfeld_factor_at_300_K": 1.0}}, "hole_capture": {"reaction": "Li_Al–Mg_Al(-1) + h⁺ → Li_Al–Mg_Al(0)", "centre": "attractive", "energy_released_eV": {"HSE06": 1.01, "DD-r²SCAN": 1.54, "HISS": 1.45, "r²SCAN": 0.57}, "barrier_rests_on_an_extended_curve_in": "HSE06, DD-r²SCAN, HISS and r²SCAN", "barrier_on_the_curves_eV": {"HSE06": 0.06, "HISS": 0.08, "r²SCAN": 0.01}, "Marcus's_barrier_eV": {"HSE06": 0.02, "DD-r²SCAN": 0.12, "HISS": 0.06, "r²SCAN": 0.0}, "emitted_light_eV": {"HSE06": 0.32, "DD-r²SCAN": 0.7, "HISS": 0.51, "r²SCAN": 0.12}, "its_width_at_0_K_eV": {"DD-r²SCAN": 0.51}, "absorbed_light_that_frees_the_carrier_eV": {"HSE06": 1.8, "DD-r²SCAN": 2.48, "HISS": 2.47, "r²SCAN": 1.11}, "doubts_on_the_cross_section": "A value over 2.7e-14 cm² passes what s-wave scattering allows at 300 K, so it only shows that the capture is very fast.", "direct_multiphonon_cross_section_at_300_K_cm²": {"HSE06": 5.7e-14, "DD-r²SCAN": 9.7e-15, "HISS": 3.8e-14}, "its_range_among_the_hybrids_in_decades": 0.8, "in_HSE06": {"coupling_eV_per_u½Å": 0.24, "coupling_taken_at": "Li_Al–Mg_Al(-1)", "Sommerfeld_factor_at_300_K": 16.0, "coefficient_at_300_K_cm³_per_s": 5.3e-07, "cross_section_cm²": {"150 K": 9.8e-14, "450 K": 4.8e-14}, "its_activation_energy_near_300_K_eV": -0.01}}, "agreement_between_methods": {"the_level_lies": {"in the gap's lower half": "HSE06, DD-r²SCAN, HISS and r²SCAN"}, "the_lower_barrier_on_the_curves_is": {"the hole's": "HSE06, DD-r²SCAN, HISS and r²SCAN"}, "the_electron's_capture_is": {"inverted": "HSE06, DD-r²SCAN, HISS and r²SCAN"}, "the_hole's_capture_is": {"inverted": "HSE06, DD-r²SCAN, HISS and r²SCAN"}, "range_of_λ_among_the_hybrids_as_percent_of_its_mean": 28}, "atoms_in_HSE06": {"orbital_that_takes_the_carrier": "By Löwdin's projections at x = 0.5 and one k-point, which can make like atoms differ, it has 60% on N6 (mostly p) and 11% on N5 (mostly p), and 3% on the half of the atoms that is furthest from the defect.", "bonds_and_near_distances_that_change_most_Å_from_0_to_-1": ["N6–Li1 2.121 → 1.898", "N7–Li1 2.123 → 2.246", "Al1–N6 1.924 → 1.841", "N1–Li1 1.970 → 2.052", "N6–Al3 1.889 → 1.821", "Al2–N6 1.894 → 1.828"], "columns": "atom | place at x = 0, in Å from the defect's middle | move to x = 1, in Å | moments at x = 0 and 1, in μB | Bader charges likewise", "nearest_atoms": ["Mg1 | -0.76 -0.44 -1.22 | 0.02 0.01 0.01 | 0.03 0.03 | 1.69 1.68", "Li1 | 0.76 0.44 1.22 | 0.10 -0.10 0.09 | 0.07 0.04 | 0.88 0.87", "N1 | -0.92 -0.53 0.85 | -0.02 0.00 -0.01 | 0.68 0.68 | -1.81 -1.80", "N2 | 0.90 0.52 -1.77 | 0.01 0.00 -0.02 | 0.02 0.01 | -2.46 -2.46", "N3 | -2.44 0.51 -1.77 | 0.01 0.00 -0.01 | 0.03 0.02 | -2.45 -2.45", "N4 | -0.78 -2.37 -1.77 | 0.00 0.00 -0.01 | 0.03 0.02 | -2.45 -2.45", "N5 | 0.77 0.45 3.25 | -0.03 0.01 0.06 | 0.17 0.11 | -2.32 -2.37", "N6 | 2.53 -0.57 0.66 | -0.10 0.06 0.04 | 0.66 0.02 | -1.83 -2.44", "N7 | 0.77 2.49 0.66 | -0.01 0.00 0.00 | 0.66 0.67 | -1.83 -1.82", "Al1 | 2.36 -0.45 -1.25 | 0.00 0.00 0.11 | 0.03 0.00 | 2.48 2.48", "Al2 | 2.32 -2.32 1.36 | 0.02 0.09 -0.04 | 0.03 0.00 | 2.48 2.48", "Al3 | 3.94 0.48 1.36 | -0.07 -0.06 -0.04 | 0.03 0.00 | 2.48 2.48"]}, "curves_in_HSE06": {"columns": "x | Q in u½Å | the cell's energy in eV above its own minimum, of Li_Al–Mg_Al(0) | of Li_Al–Mg_Al(-1). Brackets mark a point that the curve leaves out, as one charge's electrons are changing their state there or before it, and a dash one that wasn't obtained.", "points": ["-2.20 | -2.76 | 2.583 | –", "-1.60 | -2.00 | 1.391 | –", "-1.04 | -1.30 | 0.596 | –", "-0.51 | -0.63 | 0.143 | (0.821)", "0.00 | 0.00 | 0.000 | (0.593)", "0.25 | 0.31 | 0.035 | 0.377", "0.50 | 0.63 | 0.135 | 0.174", "0.75 | 0.94 | 0.293 | 0.045", "1.00 | 1.25 | 0.486 | 0.000", "1.45 | 1.81 | (0.844) | 0.150", "1.89 | 2.36 | – | 0.614", "2.32 | 2.91 | – | 1.416", "2.76 | 3.46 | – | 2.618"]}, "host_crystal": {"primitive_cell_Å": ["3.1071 0.0000 0.0000", "-1.5536 2.6908 0.0000", "0.0000 0.0000 4.9789"], "supercell_matrix": [[-4, 0, 0], [1, -2, 2], [2, 5, 0]], "nearest_image_Å": 12.4, "means_over_directions_in_r²SCAN": {"optical_permittivity": 4.24, "static_permittivity": 8.23, "mean_longitudinal_optical_phonon_meV": 113}, "masses_of_one_band_and_valley_in_HSE06": {"electron": {"density_of_states": 0.3, "harmonic_mean": 0.3}, "hole": {"density_of_states": 1.6, "harmonic_mean": 0.64}}}, "notes_on_the_results": {"notes_with_values_in_HSE06_unless_they_name_another_method": ["In the search for starts Li_Al–Mg_Al(0) had another spin within 0.1 eV, so its spin is undecided.", "This Li_Al–Mg_Al(-1) lies 0.09 eV above the lowest that was found at that charge, and so is metastable. The level between the two charges' lowest states is at 0.91 eV from the valence band's edge.", "In HSE06 the carrier changes its orbital on the defect between the minima. The curves keep to one orbital, so barriers beyond that change are less sure."]}, "run_times": ["HSE06 relaxation and search for lower electronic states in our DFT code, 4 runs (160 atoms): 22 to 32 s each on one H100.", "HSE06 in our DFT code: both charges' relaxations, the points of both curves, and the searches for lower electronic states (160 atoms): 147 s on one H100.", "HSE06 relaxation of the perfect supercell, and band edges in the primitive cell, in our DFT code (160 atoms): 16 s on one H200.", "HSE06 electron–phonon couplings with the band edges in our DFT code (160 atoms): 107 s on one H100.", "DD-r²SCAN in our DFT code: both charges' relaxations, the points of both curves, and the searches for lower electronic states (160 atoms): 214 s on one H100.", "DD-r²SCAN relaxation of the perfect supercell, and band edges in the primitive cell, in our DFT code (160 atoms): 17 s on one H200.", "HISS in our DFT code: both charges' relaxations, the points of both curves, and the searches for lower electronic states (160 atoms): 213 s on one H100.", "HISS relaxation of the perfect supercell, and band edges in the primitive cell, in our DFT code (160 atoms): 34 s on one H200.", "r²SCAN in our DFT code: both charges' relaxations, the points of both curves, and the searches for lower electronic states (160 atoms): 542 s on 32 vCPUs (Intel Xeon 6975P-C).", "r²SCAN relaxation of the perfect supercell, and band edges in the primitive cell, in our DFT code (160 atoms): 12 s on one H200."]}